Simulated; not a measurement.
{"formula": "BaGeMoO5", "space_group": "C2/c", "property": "orbital make-up of the electronic states", "method": {"name": "r²SCAN+U (U = 2.7 eV on Mo), with Löwdin's projections of the states", "program": "our DFT code", "known_error": "In our tests on eleven compounds of Cr to Ni, VASP's U, which acts on other orbitals than our DFT code's, gave the d states 1 to 9 points more of the valence edge, in one made the lowest empty state another band's, and moved the d states' centre up by up to 0.4 eV and the anion's p down by up to 0.6 in the five where those were compared, while another choice of orbitals often changes a share by 10 to 60% of itself."}, "notes": ["Our DFT code projects the states on free atoms' orbitals, made orthogonal by Löwdin's method, and our own script averages over energy, so counts and shares are approximate.", "A shell's centre is the mean energy of the middle 80% of its filled states, over all its element's atoms, and its marks are the means around their 10% and 90% points. Its count includes its share of the bonds, so a formally empty shell has one too.", "What a shell has below the lowest energy that is counted, as in the 2s bands of N, O and F, is left out, so its count can be short.", "Energies are from the valence-band top, and states are counted down to −12 eV, or −17 for Ba 5p and Ge 4s. A shell may have gaps between its marks, so its centre is a mean and needn't be a level. Weight in a distant band can pull a mark far out, and the centre too.", "The U lowers the filled states of the shell that it acts on and raises the empty ones, so these figures depend on its size.", "The shares of the highest filled and the lowest empty state are means over any states that are degenerate with them. Those within 0.3 eV can differ, since a flatter band nearby can outweigh that state.", "The rest of the states lies in shells that aren't named, such as most elements' outer s, or in no orbital, as between the atoms. Most metals' empty p shells aren't projected on, so their neighbours' counts and shares take in part of that weight.", "The empty d shell of Ba is projected on for the shares, and not for the counts.", "The d shell of Ba is wide enough to take in part of the neighbours' states, so its weight in the filled states can be too high.", "These states are calculated without spin–orbit coupling, which would split Ba 5p.", "The remaining notes are on the crystal's structure and ground state.", "In r²SCAN+U, our DFT code puts Mo₂O₃, of which our lists have no measured sample, 0.2 eV per Mo below a mixture of Mo and MoO₂, with the metal at its fitted energy. VASP, whose U acts on other orbitals, puts it 0.1 eV above. So the energy of a reaction in which trivalent Mo changes its valence is unsure by a few tenths of an eV per Mo, which can bear on the energy above the hull.", "The gap in r²SCAN+U may be too narrow, but a U on Mo or W can also open a gap in a crystal that is really a metal.", "r²SCAN+U can choose the wrong magnetic order, or give one to a crystal that really has none."], "caution": "The crystal's structure or ground state is in some doubt; see the notes after the results.", "structure": {"cell": {"a": 7.055, "b": 9.512, "c": 7.465, "beta": 114.05}, "sites": [["Ba", "4e", 0, 0.3343, 0.25], ["Ge", "4e", 0, 0.6913, 0.25], ["Mo", "4a", 0, 0, 0], ["O", "4e", 0, 0.0495, 0.25], ["O", "8f", 0.0929, 0.2066, 0.6061], ["O", "8f", 0.1937, 0.4231, 0.9084]], "relaxed_in": "r²SCAN+U (U = 2.7 eV on Mo)", "starting_structure": "a calculated one from the Alexandria database"}, "values": {"filled_shells": {"Ba 5p": {"electrons_per_atom": 5.9, "centre_eV": -11.85, "lower_mark_eV": -12.0, "upper_mark_eV": -10.1}, "Ge 4s": {"electrons_per_atom": 0.5, "centre_eV": -8.73, "lower_mark_eV": -9.0, "upper_mark_eV": -7.6}, "Ge 4p": {"electrons_per_atom": 1.0, "centre_eV": -5.7, "lower_mark_eV": -6.6, "upper_mark_eV": -3.5}, "Mo 4d": {"electrons_per_atom": 3.8, "centre_eV": -4.11, "lower_mark_eV": -6.9, "upper_mark_eV": -0.6}, "O 2p": {"electrons_per_atom": 5.1, "centre_eV": -4.08, "lower_mark_eV": -6.9, "upper_mark_eV": -2.4}}, "shares_within_0.3_eV_of_the_valence_band_top_percent": {"Mo 4d": 54, "O 2p": 40, "Ba 5d": 1, "Ge 4p": 1, "the rest": 4}, "shares_within_0.3_eV_of_the_conduction_band_bottom_percent": {"Mo 4d": 61, "O 2p": 32, "Ba 5d": 1, "Ge 4s": 1, "Ge 4p": 1, "the rest": 5}, "shares_of_the_highest_filled_state_percent": {"Mo 4d": 51, "O 2p": 43, "Ba 5d": 1, "Ge 4p": 1, "the rest": 3}, "shares_of_the_lowest_empty_state_percent": {"Mo 4d": 63, "O 2p": 29, "Ba 5d": 2, "Ge 4p": 1, "the rest": 5}}, "ground_state": {"method": "r²SCAN+U", "program": "our DFT code", "energy_above_hull_meV_per_atom": 14, "magnetic_order": "antiferromagnetic"}, "notes_on_the_results": {"notes": ["The highest energy at which Ba 5p holds most of the states is −11.66 eV, and the next band begins 2.55 eV above that.", "The remaining notes are on the crystal's structure and ground state.", "The electrons with a U may settle in several states, and this is the lowest that a search found in this cell."]}, "run_times": {"this_property": ["Our DFT code, r²SCAN+U single point with density of states, 2 runs (32 atoms, 75 k-points, 432-point k-mesh for the density of states, spin-polarised): 8.6 to 10 min each on 16 vCPUs (Intel Xeon).", "Of these, the runs added for the analysis of the shells (methods run: r²SCAN+U) used 2.7 vCPU-hours.", "Of these, the runs added for the analysis of the band edges (methods run: r²SCAN+U) used 2.3 vCPU-hours.", "A calculation may also rest on runs that weren't added for it."]}}